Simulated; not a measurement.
{"formula": "Y3PtAl3Ge2", "space_group": "P-62m", "property": "Bader charges", "method": {"name": "r²SCAN, with Bader's analysis of the density", "program": "our DFT code", "known_error": "In our tests on over 100 crystals, our DFT code's and VASP's mean charges of an element differed by 0.01 e in the median, and by about 0.3 e at most, in perchlorates, where our DFT code's match a calculation with all the electrons."}, "notes": ["A Bader charge is not an oxidation state: in a salt it's usually smaller, and in an alloy it also counts how the atoms share the space.", "Our own script averages the atoms' charges, and gives any maximum of the density on a bond between two like atoms of a non-metal or metalloid to those atoms.", "Electrons between the atoms, as in an electride, count as an atom's unless the density has a maximum there.", "The values leave out spin–orbit coupling."], "values": {"mean_charges_e": {"Y": 1.58, "Pt": -3.9, "Al": 1.22, "Ge": -2.25}, "mean_basin_volumes_Å3": {"Y": 15.7, "Pt": 36.1, "Al": 11.4, "Ge": 30.2}}, "structure": {"cell": {"a": 6.973, "c": 4.227}, "sites": [["Y", "3f", 0.4147, 0, 0], ["Pt", "1a", 0, 0, 0], ["Al", "3g", 0.7693, 0, 0.5], ["Ge", "2d", "1/3", "2/3", 0.5]], "relaxed_in": "r²SCAN", "starting_structure": "a calculated one from the Open Quantum Materials Database"}, "ground_state": {"method": "r²SCAN", "program": "our DFT code", "energy_above_hull_meV_per_atom": 0, "magnetic_order": "none"}, "run_times": {"this_property": ["Our DFT code, r²SCAN single point with Bader charges (9 atoms, 588 k-points): 38 s on 4 vCPUs (AMD EPYC)."]}}